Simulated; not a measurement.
{"formula": "NpP2ClO8", "space_group": "C2/m", "property": "altermagnetism and spin splitting", "method": {"name": "r²SCAN", "program": "dft", "known_error": "Its classing of a given order agreed with a second analysis for all 137 antiferromagnets in our tests, so it is as sure as the calculated order and structure."}, "notes": ["These values belong to the calculated collinear order, which may well not be the real one, and another order would have others.", "In the calculated order, spins are opposed in half of the Np–Np pairs at 5.52 Å and in all at 5.67 Å. The real crystal's pattern can be another.", "The values leave out spin–orbit coupling.", "The remaining notes are on the crystal's structure and ground state.", "A partly filled 5f shell has several states in r²SCAN, and a calculation can end in one that is up to 0.1 eV per atom above the lowest, with another gap and another ranking of the magnetic orders.", "The moments on neptunium are the spins alone, without the orbital moment, which opposes the spin and is usually as large or larger. The real moments on neptunium, and their order, may be quite different, or they may vanish.", "r²SCAN puts the filled 5f levels of neptunium too high and the empty ones too low, so the real gap may be much wider than r²SCAN's, as it was by 1.5 to 2 eV in our tests of three dioxides.", "r²SCAN can choose the wrong magnetic order, or give one to a crystal that really has none."], "caution": "The crystal's structure or ground state is in some doubt; see the notes after the results.", "values": {"is_altermagnet": false, "largest_spin_moment_within_a_sphere_μB": 1.82}, "structure": {"cell": {"a": 9.463, "b": 5.674, "c": 7.773, "beta": 105.93}, "sites": [["Np", "2a", 0, 0, 0], ["P", "4i", 0.2926, 0, 0.7771], ["Cl", "2c", 0, 0, 0.5], ["O", "4i", 0.1832, 0, 0.8951], ["O", "4i", 0.2128, 0, 0.5787], ["O", "8j", 0.109, 0.2805, 0.1742]], "relaxed_in": "r²SCAN", "starting_structure": "a calculated one from the Alexandria database"}, "ground_state": {"method": "r²SCAN", "program": "dft", "energy_above_hull_meV_per_atom": 106, "magnetic_order": "antiferromagnetic"}, "notes_on_the_results": {"notes": ["It isn't an altermagnet, since a translation takes one spin's atoms to the other's, which makes the two spins' bands the same at every k-point. None of the orders that were searched is one.", "The remaining notes are on the crystal's structure and ground state.", "Relaxing the crystal in its magnetic order failed or led to another order, so its structure is not its own minimum."]}}